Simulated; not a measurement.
{"formula": "NH4Fe(HAsO4)2", "space_group": "P-1", "property": "orbital make-up of the electronic states", "method": {"name": "r²SCAN+U (U = 2.5 eV on Fe), with Löwdin's projections of the states", "program": "our DFT code", "known_error": "In our tests on eleven compounds of Cr to Ni, VASP's U, which acts on other orbitals than our DFT code's, gave the d states 1 to 9 points more of the valence edge, in one made the lowest empty state another band's, and moved the d states' centre up by up to 0.4 eV and the anion's p down by up to 0.6 in the five where those were compared, while another choice of orbitals often changes a share by 10 to 60% of itself."}, "notes": ["Our DFT code projects the states on free atoms' orbitals, made orthogonal by Löwdin's method, and our own script averages over energy, so counts and shares are approximate.", "A shell's centre is the mean energy of the middle 80% of its filled states, over all its element's atoms, and its marks are the means around their 10% and 90% points. Its count includes its share of the bonds, so a formally empty shell has one too.", "What a shell has below the lowest energy that is counted, as in the 2s bands of N, O and F, is left out, so its count can be short.", "Energies are from the valence-band top, and states are counted down to −12 eV, or −17 for As 4s. A shell may have gaps between its marks, so its centre is a mean and needn't be a level. Weight in a distant band can pull a mark far out, and the centre too.", "The U lowers the filled states of the shell that it acts on and raises the empty ones, so these figures depend on its size.", "The shares of the highest filled and the lowest empty state are means over any states that are degenerate with them. Those within 0.3 eV can differ, since a flatter band nearby can outweigh that state.", "The rest of the states lies in shells that aren't named, such as most elements' outer s, or in no orbital, as between the atoms. Most metals' empty p shells aren't projected on, so their neighbours' counts and shares take in part of that weight.", "The remaining notes are on the crystal's structure and ground state.", "In our tests on oxides, the gap in r²SCAN with a U missed measured ones by 0.5 eV on average, and was about as often too wide as too narrow.", "r²SCAN+U can choose the wrong magnetic order, or give one to a crystal that really has none."], "structure": {"cell": {"a": 7.253, "b": 9.082, "c": 9.759, "alpha": 64.52, "beta": 71.25, "gamma": 70.15}, "sites": [["N", "1a", 0, 0, 0], ["N", "2i", 0.1035, 0.1561, 0.5368], ["H", "2i", 0.0491, 0.7939, 0.4368], ["H", "2i", 0.1345, 0.933, 0.0305], ["H", "2i", 0.0393, 0.1221, -0.0203], ["H", "2i", 0.1498, 0.1902, 0.4189], ["H", "2i", 0.0919, 0.7437, 0.7349], ["H", "2i", 0.1337, 0.0273, 0.591], ["H", "2i", 0.1784, 0.2006, 0.5779], ["H", "2i", 0.2239, 0.5492, 0.3041], ["H", "2i", 0.3999, 0.968, 0.7709], ["Fe", "1h", 0.5, 0.5, 0.5], ["Fe", "2i", 0.2994, 0.2733, 0.0579], ["As", "2i", 0.0445, 0.4347, 0.7853], ["As", "2i", 0.406, 0.6521, 0.7754], ["As", "2i", 0.4199, 0.8738, 0.2348], ["O", "2i", 0.0721, 0.3717, 0.21], ["O", "2i", 0.0886, 0.2771, 0.955], ["O", "2i", 0.1006, 0.6351, 0.2714], ["O", "2i", 0.2052, 0.7994, 0.6974], ["O", "2i", 0.2417, 0.054, 0.2113], ["O", "2i", 0.2585, 0.4477, 0.6554], ["O", "2i", 0.3106, 0.5075, 0.9332], ["O", "2i", 0.3334, 0.7278, 0.3988], ["O", "2i", 0.3742, 0.0922, 0.7391], ["O", "2i", 0.4259, 0.4174, 0.3619], ["O", "2i", 0.4709, 0.8216, 0.0788], ["O", "2i", 0.4952, 0.2325, 0.1849]], "relaxed_in": "r²SCAN+U (U = 2.5 eV on Fe)", "starting_structure": "a measured one from the Crystallography Open Database"}, "values": {"filled_shells": {"N 2p": {"electrons_per_atom": 4.4, "centre_eV": -6.69, "lower_mark_eV": -8.0, "upper_mark_eV": -0.4}, "H 1s": {"electrons_per_atom": 0.4, "centre_eV": -7.54, "lower_mark_eV": -8.7, "upper_mark_eV": -5.2}, "Fe 3d": {"electrons_per_atom": 5.6, "centre_eV": -5.93, "lower_mark_eV": -7.5, "upper_mark_eV": -2.1}, "As 4s": {"electrons_per_atom": 0.5, "centre_eV": -9.33, "lower_mark_eV": -9.9, "upper_mark_eV": -6.6}, "As 4p": {"electrons_per_atom": 1.2, "centre_eV": -5.27, "lower_mark_eV": -7.3, "upper_mark_eV": -2.8}, "O 2p": {"electrons_per_atom": 5.0, "centre_eV": -3.03, "lower_mark_eV": -7.1, "upper_mark_eV": -1.1}}, "shares_within_0.3_eV_of_the_valence_band_top_percent": {"N 2p": 88, "O 2p": 10, "the rest": 1}, "shares_within_0.3_eV_of_the_conduction_band_bottom_percent": {"Fe 3d": 89, "O 2p": 8, "As 4p": 1, "As 4s": 1, "the rest": 1}, "shares_of_the_highest_filled_state_percent": {"N 2p": 86, "O 2p": 12, "the rest": 1}, "shares_of_the_lowest_empty_state_percent": {"Fe 3d": 89, "O 2p": 6, "As 4s": 1, "As 4p": 1, "the rest": 2}}, "ground_state": {"method": "r²SCAN+U", "program": "our DFT code", "energy_above_hull_meV_per_atom": 94, "magnetic_order": "antiferromagnetic"}, "run_times": {"this_property": ["Our DFT code, r²SCAN+U single point with density of states (108 atoms, 36 k-points, 252-point k-mesh for the density of states, spin-polarised): 32 min on 16 vCPUs (AMD EPYC)."]}}